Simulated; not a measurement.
{"property": "capture of carriers at a defect's level", "host": "monoclinic HfO₂", "formula": "HfO2", "space_group": "P2_1/c", "defect": "Cd on a site of Hf", "symbol": "Cd_Hf", "level": "(+1/0)", "series": ["Capture at the levels of Cd_Hf in monoclinic HfO₂", "Capture at the (+1/0) level of Cd_Hf in monoclinic HfO₂, alone and with a neighbouring defect", "Capture at the (+1/0) level of defects on a site of Hf in monoclinic HfO₂", "Capture at the (+1/0) level of Cd on a cation's site, in several hosts"], "method": "Every value is calculated by DFT, and not measured, in our plane-wave PAW DFT code. Each is under its method's name: the screened hybrid HSE06; DD-r²SCAN, which is r²SCAN with a share of 1/ε∞ = 0.22 of unscreened exact exchange; the middle-range hybrid HISS; or plain r²SCAN, whose gap is too narrow. The cell has 144 sites, on r²SCAN's lattice, with one mean-value k-point and smooth cutoffs centred on 510 eV (HSE06 and HISS) and 540 eV (DD-r²SCAN and r²SCAN). Each charge's start came from a search of many sites, shapes and spins in r²SCAN and HSE06. HSE06 relaxed those starts. To find two states that a downhill path joins, one charge's structure is then given the other charge and relaxed. Each method relaxed both states at those spins, and followed each along the line through the minima, with closed shells kept unpolarised. Lower electronic states were searched for at both minima's structures, and not at the other points. The points take a looser SCF tolerance than the default, which moved a test's energy by under 0.2 meV. Where the carrier leaves its orbital on the defect, the difference of the two curves is extended as a straight line. Levels have Kumagai and Oba's correction (Phys. Rev. B 89, 195205), and count from that method's own band edges. The ions beyond the cell are added, as a second vibration that a point charge displaces, to the relaxation energies, Huang–Rhys factors, light, barriers and cross-sections. Cross-sections follow Alkauskas, Yan and Van de Walle (Phys. Rev. B 90, 075202), on each method's anharmonic curves. All take HSE06's electron–phonon coupling with the bands within 26 meV of the edge, uncorrected for the cell's charge, and a point charge's Sommerfeld factor at HSE06's harmonic mean mass. That analysis is by our own code. There is no spin–orbit coupling, dispersion term, vibrational entropy or narrowing of the gap by vibrations.", "lab_check": {"result": "This kind missed most of the marks that were set before it was compared with measurements. Only its levels passed. The figures are HSE06's, mostly for Si, Ge and GaN, and no gate oxide or silicon nitride was checked.", "levels": "Passed in HSE06 and DD-r²SCAN, and missed in the other two. 55 of 57 were found, and missed by 0.13 eV on average (10% of the gap), and by up to 0.67. DD-r²SCAN's missed by 0.13, HISS's by 0.18 and r²SCAN's by 0.28. Differences within a host missed by 0.14 eV, which is 90% of their mean size, though those over 0.2 eV had the right sign in 93% of pairs. The only three in oxides (Ga₂O₃ and ZnO) were all about 0.4 eV too shallow (34 to 71% of their depth). HSE06's gaps of GaN and AlN are 8% too narrow, and the other hybrids' 5 to 16% too wide. Oxides' gaps may be further off.", "relaxation_energies": "Missed. 20 were too large by 0.17 eV on average (53% of the measured mean), as an offset and not a factor, and the other hybrids' were larger still. In GaN about 0.07 eV of that comes from how the measured ones are defined. Changes within a host were good to 28%, and those over 0.1 eV had the right sign in 96% of pairs. Ten phonon energies were 37% too low, largely as they leave out the ions beyond the cell.", "light": "Missed. All 16 energies were too low, by 0.45 eV on average (17%; DD-r²SCAN's missed by 12% and HISS's by 11%) and by up to 1.3 in ZnO, though changes over 0.2 eV within a host all had the right sign. Ten widths in GaN were within 11% on average, but their order was unreliable.", "cross_sections": "Missed badly. 30 of 44 got a value. The 16 that release under three times their relaxation energy were off by a median factor of 10, and by up to 10⁵. The other 14 were off by a median factor of about 6,000, and by up to 10¹⁰ or more, nearly all too low, as were all 7 at attractive centres.", "barriers": "Missed. The cross-sections' own had a value for only 11, which missed by 0.02 eV on average, or as much as their size. Of the 16 classical barriers on the curves, 8 were under 0.1 eV, and the rest were 0.12 to 2.3 eV. So a high barrier or a small cross-section here doesn't show that the real capture is slow."}, "known_error": "A random sample, of 69 levels of 25 defects, was repeated in HSE06 in a cell about twice as large, at one k-point. In gaps over 2 eV the levels moved by 0.3% of the gap on average, the relaxation energies by 1.5% of their mean and the barriers by 5% of theirs. In narrower gaps those were 1.3%, 7% and 27%, the last mostly in a few cases. Cross-sections typically moved under twofold, but at worst by over 10⁵ (in Ge). By the later, fuller set of those repeats, about one in nine distances between the minima, and one in seven Huang–Rhys factors, moved by 10% or more. Searching 26 crossings in all coordinates changed their barriers by about 20% of their mean, and lowered 5 by over 0.1 eV. In a small cell, VASP's HSE06 repeated 172 sums of the two relaxation energies to 0.3% of their mean in the wider gaps, and to 0.5% in the narrower. In one more it ended in another electronic state, and was 55% higher. A barrier that rests on an extended curve is rough. Searching 47 defects again, with three times the random moves, found a state that was over 0.1 eV lower at 5 of their 154 stable charges (3%), all in oxides.", "definitions": "Q is the mass-weighted distance along the straight line from the higher charge's minimum (x = 0) to the lower's (x = 1). A charge's relaxation energy is its energy at the other's structure above its own minimum. Its phonon energy is from the cell's curvature along Q about that minimum, and its Huang–Rhys factor counts the phonons in its relaxation. A barrier on the curves is the least classical energy at which the two states meet, with the carrier at its band's edge. Tunnelling or a crossing off the line can make a real activation energy far lower, and a repulsive centre's field adds to it. Marcus's is (released − λ)²/4λ, for the mean relaxation energy λ, where the two are within twofold. A capture is inverted if it releases more than the final charge's relaxation energy. Light's energies are vertical ones, between the level and that band's edge. They're given where they lie in the gap and both charges keep the carrier on the defect, and don't show that it glows. A width is at half height, for a Gaussian. It takes one vibration along the line for all those in the cell, and so is narrower than they would give wherever soft and stiff ones both take part. A cross-section is for direct capture by many phonons alone, into one final structure, and is the coefficient over √(3kT/m), with the density-of-states mass. It leaves out capture through excited or hydrogen-like states, other vibrations, Auger capture and light, so a real one can be far larger. The carrier is taken to be in its band, though many oxides trap holes by themselves. A host's atom between the sites, with an empty site beside it, has sometimes just swung aside by about 1 Å, with its bonds whole. A small v is a vacancy.", "notes_with_values_in_HSE06_unless_they_name_another_method": ["In this host HSE06 traps a hole with no defect, about 0.11 eV from its band's edge. So a defect binds one only by as much as its level is deeper than that.", "Some of these results are doubtful; see the notes after them."], "band_gap_eV": {"HSE06": 5.72, "DD-r²SCAN": 6.58, "HISS": 6.58, "r²SCAN": 4.59}, "level_above_valence_band_eV": {"HSE06": 0.63, "DD-r²SCAN": 1.12, "HISS": 1.16, "r²SCAN": 0.06}, "distance_between_the_minima_u½Å": {"HSE06": 3.05, "DD-r²SCAN": 3.23, "HISS": 3.36, "r²SCAN": 2.27}, "longest_move_of_an_atom_Å": {"HSE06": 0.19, "DD-r²SCAN": 0.17, "HISS": 0.17, "r²SCAN": 0.19}, "part_of_each_relaxation_energy_from_ions_beyond_the_cell_eV": 0.28, "states": [{"charge": 1, "net_spin_μB": 1, "structure_in_HSE06": "One Cd lies on a 7-fold site of Hf, with 6 O at 2.12 to 2.37 Å. Of the host's other atoms, these have drawn together: O–O from 2.79 to 1.45 Å.", "relaxation_is_a_rough_one_from_an_extended_curve_in": "HSE06 and r²SCAN", "relaxation_energy_eV": {"HSE06": 1.0, "DD-r²SCAN": 1.1, "HISS": 1.3, "r²SCAN": 0.6}, "phonon_energy_meV": {"HSE06": 27, "DD-r²SCAN": 28, "HISS": 28, "r²SCAN": 24}, "Huang_Rhys_factor": {"HSE06": 29.0, "DD-r²SCAN": 33.0, "HISS": 40.0, "r²SCAN": 16.0}}, {"charge": 0, "net_spin_μB": 0, "structure_in_HSE06": "One Cd lies on a 7-fold site of Hf, with 6 O at 2.14 to 2.41 Å. Of the host's other atoms, these have drawn together: O–O from 2.79 to 1.45 Å.", "relaxation_energy_eV": {"HSE06": 1.28, "DD-r²SCAN": 1.36, "HISS": 1.44, "r²SCAN": 0.91}, "phonon_energy_meV": {"HSE06": 31, "DD-r²SCAN": 31, "HISS": 31, "r²SCAN": 32}, "Huang_Rhys_factor": {"HSE06": 35.0, "DD-r²SCAN": 38.0, "HISS": 41.0, "r²SCAN": 23.0}}], "electron_capture": {"reaction": "Cd_Hf(+1) + e⁻ → Cd_Hf(0)", "centre": "attractive", "energy_released_eV": {"HSE06": 5.09, "DD-r²SCAN": 5.46, "HISS": 5.42, "r²SCAN": 4.52}, "barrier_rests_on_an_extended_curve_in": "r²SCAN", "barrier_on_the_curves_eV": {"HSE06": "over 2.5", "DD-r²SCAN": "over 2.5", "HISS": "over 2.5", "r²SCAN": "over 2.5"}, "Marcus's_barrier_eV": {"HSE06": "over 2.5", "DD-r²SCAN": "over 2.5", "HISS": "over 2.5", "r²SCAN": "over 2.5"}, "emitted_light_eV": {"HSE06": 3.81, "DD-r²SCAN": 4.11, "HISS": 3.98, "r²SCAN": 3.62}, "its_width_at_0_K_eV": {"HSE06": 0.55, "DD-r²SCAN": 0.55, "HISS": 0.55, "r²SCAN": 0.52}, "absorbed_light_that_frees_the_carrier_eV": {"DD-r²SCAN": 6.57}, "doubts_on_the_cross_section": "In HSE06 the capture releases over three times its relaxation energy, where one vibration gives far too little, and other routes usually take over. An attractive centre often captures much faster through its hydrogen-like states.", "direct_multiphonon_cross_section_at_300_K_cm²": {"HSE06": "under 1e-24", "DD-r²SCAN": "under 1e-24", "HISS": "under 1e-24", "r²SCAN": "under 1e-24"}, "in_HSE06": {"coupling_eV_per_u½Å": 0.0082, "coupling_taken_at": "Cd_Hf(+1)", "Sommerfeld_factor_at_300_K": 10.0}}, "hole_capture": {"reaction": "Cd_Hf(0) + h⁺ → Cd_Hf(+1)", "centre": "neutral", "energy_released_eV": {"HSE06": 0.63, "DD-r²SCAN": 1.12, "HISS": 1.16, "r²SCAN": 0.06}, "barrier_rests_on_an_extended_curve_in": "HSE06, DD-r²SCAN, HISS and r²SCAN", "barrier_on_the_curves_eV": {"HSE06": 0.04, "DD-r²SCAN": 0.0, "HISS": 0.01}, "Marcus's_barrier_eV": {"HSE06": 0.06, "DD-r²SCAN": 0.0, "HISS": 0.01, "r²SCAN": 0.16}, "absorbed_light_that_frees_the_carrier_eV": {"HSE06": 1.91, "DD-r²SCAN": 2.47, "HISS": 2.59, "r²SCAN": 0.97}, "doubts_on_the_cross_section": "A value over 1.4e-14 cm² passes what s-wave scattering allows at 300 K, so it only shows that the capture is very fast.", "direct_multiphonon_cross_section_at_300_K_cm²": {"HSE06": 1.1e-14, "DD-r²SCAN": 4.9e-14, "HISS": 3.6e-14, "r²SCAN": 2.3e-16}, "its_range_among_the_hybrids_in_decades": 0.6, "in_HSE06": {"coupling_eV_per_u½Å": 0.036, "coupling_taken_at": "Cd_Hf(+1)", "Sommerfeld_factor_at_300_K": 1.0, "coefficient_at_300_K_cm³_per_s": 7.5e-08, "cross_section_cm²": {"150 K": 1.3e-14, "450 K": 1.1e-14}, "its_activation_energy_near_300_K_eV": 0.0}}, "agreement_between_methods": {"the_level_lies": {"in the gap's lower half": "HSE06, DD-r²SCAN, HISS and r²SCAN"}, "the_lower_barrier_on_the_curves_is": {"the hole's": "HSE06, DD-r²SCAN, HISS and r²SCAN"}, "the_electron's_capture_is": {"inverted": "HSE06, DD-r²SCAN, HISS and r²SCAN"}, "the_hole's_capture_is": {"not inverted": "HSE06, HISS and r²SCAN", "inverted": "DD-r²SCAN"}, "range_of_λ_among_the_hybrids_as_percent_of_its_mean": 19}, "atoms_in_HSE06": {"orbital_that_takes_the_carrier": "By Löwdin's projections at x = 0.5 and one k-point, which can make like atoms differ, it has 59% on O3 (mostly p), 11% on O7 (mostly p) and 6% on O1 (mostly p), and 4% on the half of the atoms that is furthest from the defect.", "bonds_and_near_distances_that_change_most_Å_from_+1_to_0": ["Hf1–O3 2.297 → 2.092", "Hf2–O3 2.104 → 1.973", "Hf2–O9 2.167 → 2.273", "Hf2–O10 2.100 → 2.196", "O3–Cd1 2.249 → 2.166", "Hf1–O8 2.092 → 2.166"], "columns": "atom | place at x = 0, in Å from the defect's middle | move to x = 1, in Å | moments at x = 0 and 1, in μB | Bader charges likewise", "nearest_atoms": ["Cd1 | 0.00 0.00 0.00 | 0.06 0.04 -0.03 | 0.03 0.00 | 1.38 1.37", "O1 | 1.90 -0.84 0.43 | -0.01 -0.10 0.05 | 0.04 0.00 | -1.30 -1.31", "O2 | -0.70 -1.44 -1.48 | 0.01 0.01 0.00 | 0.00 0.00 | -1.37 -1.37", "O3 | 1.16 1.87 -0.47 | 0.04 -0.09 -0.17 | 0.73 0.00 | -0.86 -1.32", "O4 | -1.12 -1.51 1.29 | 0.01 0.01 -0.01 | 0.00 0.00 | -1.37 -1.37", "O5 | -1.50 1.32 1.12 | 0.00 0.01 0.00 | 0.00 0.00 | -1.38 -1.39", "O6 | -1.12 1.24 -1.69 | -0.07 0.01 -0.01 | 0.01 0.00 | -1.38 -1.38", "Hf1 | 0.45 2.33 -2.60 | 0.03 -0.04 0.07 | 0.00 0.00 | 2.77 2.77", "Hf2 | 3.06 2.77 -0.38 | -0.15 -0.05 -0.02 | 0.00 0.00 | 2.75 2.75", "O7 | 1.75 4.18 0.31 | 0.04 0.11 -0.01 | 0.11 0.00 | -1.30 -1.36", "O8 | -0.17 3.77 -3.98 | 0.00 0.00 0.01 | 0.00 0.00 | -1.40 -1.41", "O9 | 4.09 3.79 1.23 | -0.01 -0.01 0.01 | 0.00 0.00 | -1.41 -1.41", "O10 | 4.54 3.87 -1.38 | -0.03 -0.02 0.00 | 0.00 0.00 | -1.40 -1.41"]}, "curves_in_HSE06": {"columns": "x | Q in u½Å | the cell's energy in eV above its own minimum, of Cd_Hf(+1) | of Cd_Hf(0). Brackets mark a point that the curve leaves out, as one charge's electrons are changing their state there or before it, and a dash one that wasn't obtained.", "points": ["-1.74 | -5.32 | 2.598 | 6.728", "-1.28 | -3.90 | 1.398 | 4.759", "-0.84 | -2.55 | 0.601 | 3.179", "-0.41 | -1.27 | 0.147 | 1.937", "0.00 | 0.00 | 0.000 | 0.995", "0.25 | 0.76 | 0.052 | 0.570", "0.50 | 1.53 | 0.199 | 0.258", "0.75 | 2.29 | 0.415 | 0.066", "1.00 | 3.05 | (0.629) | 0.000", "1.37 | 4.17 | (0.813) | 0.149", "1.73 | 5.29 | – | 0.612", "2.10 | 6.40 | – | 1.413", "2.47 | 7.53 | – | 2.615"]}, "host_crystal": {"primitive_cell_Å": ["5.1136 0.0000 -0.0068", "0.0000 5.1816 0.0000", "-0.8647 0.0000 5.2237"], "supercell_matrix": [[-1, 2, -1], [1, 2, 1], [2, -1, -1]], "nearest_image_Å": 12.4, "means_over_directions_in_r²SCAN": {"optical_permittivity": 4.55, "static_permittivity": 17.6, "mean_longitudinal_optical_phonon_meV": 83}, "masses_of_one_band_and_valley_in_HSE06": {"electron": {"density_of_states": 1.6, "harmonic_mean": 1.3}, "hole": {"density_of_states": 3.1, "harmonic_mean": 2.7}}}, "notes_on_the_results": {"notes_with_values_in_HSE06_unless_they_name_another_method": ["The search for starts, in HSE06 or r²SCAN, met a state a little under its own lowest Cd_Hf(+1), at this charge or another, in which the host had rearranged further or another defect had formed. That state wasn't taken as a start.", "In DD-r²SCAN and HISS the carrier changes its orbital on the defect between the minima. The curves keep to one orbital, so barriers beyond that change are less sure."]}, "run_times": ["HSE06 relaxation and search for lower electronic states in our DFT code, 3 runs (144 atoms): 26 to 38 s each on one H200.", "HSE06 in our DFT code: both charges' relaxations, the points of both curves, and the searches for lower electronic states (144 atoms): 223 s on one H100.", "HSE06 relaxation of the perfect supercell, and band edges in the primitive cell, in our DFT code (144 atoms): 19 s on one H200.", "HSE06 electron–phonon couplings with the band edges in our DFT code (144 atoms): 156 s on one H200.", "DD-r²SCAN in our DFT code: both charges' relaxations, the points of both curves, and the searches for lower electronic states (144 atoms): 272 s on one H200.", "DD-r²SCAN relaxation of the perfect supercell, and band edges in the primitive cell, in our DFT code (144 atoms): 17 s on one H200.", "HISS in our DFT code: both charges' relaxations, the points of both curves, and the searches for lower electronic states (144 atoms): 296 s on one H200.", "HISS relaxation of the perfect supercell, and band edges in the primitive cell, in our DFT code (144 atoms): 49 s on one H200.", "r²SCAN in our DFT code: both charges' relaxations, the points of both curves, and the searches for lower electronic states (144 atoms): 1,036 s on 32 vCPUs (Intel Xeon).", "r²SCAN relaxation of the perfect supercell, and band edges in the primitive cell, in our DFT code (144 atoms): 20 s on 32 vCPUs (AMD EPYC)."]}